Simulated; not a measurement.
{"formula": "Ti8O15", "space_group": "P1", "property": "a calculation that gave no result", "of": {"calculation": "magnetocrystalline anisotropy", "settings": {"functional": "r2SCAN", "self-consistent": false}}, "method": {"name": "magnetocrystalline anisotropy, for the crystal as relaxed in r²SCAN+U (U = 1.4 eV on Ti)", "program": "dft"}, "notes": ["The remaining notes are on the crystal's structure and ground state.", "r²SCAN+U can choose the wrong magnetic order, or give one to a crystal that really has none.", "A U can give moments to a compound with one d electron that really has none, as it does the metal SrVO₃, and VO₂, whose ions really pair.", "With a U, an order of the d orbitals can distort a crystal far more than it really does."], "caution": "The crystal's structure or ground state is in some doubt; see the notes after the results.", "structure": {"cell": {"a": 5.552, "b": 7.137, "c": 13.462, "alpha": 100.9, "beta": 96.44, "gamma": 108.39}, "sites": [["Ti", "1a", 0, 0, 0], ["Ti", "1a", 0.0015, 0.4931, 0.9955], ["Ti", "1a", 0.0241, 0.128, 0.6143], ["Ti", "1a", 0.0391, 0.632, 0.6126], ["Ti", "1a", 0.087, 0.2581, 0.2276], ["Ti", "1a", 0.0903, 0.7544, 0.2246], ["Ti", "1a", 0.3439, 0.2128, 0.8686], ["Ti", "1a", 0.3518, 0.7226, 0.8676], ["Ti", "1a", 0.3688, 0.3347, 0.4853], ["Ti", "1a", 0.3853, 0.846, 0.4844], ["Ti", "1a", 0.6289, 0.3081, 0.1317], ["Ti", "1a", 0.6385, 0.8076, 0.1267], ["Ti", "1a", 0.6861, 0.4284, 0.7415], ["Ti", "1a", 0.6932, 0.9263, 0.743], ["Ti", "1a", 0.7183, 0.5571, 0.3597], ["Ti", "1a", 0.7216, 0.0554, 0.3549], ["O", "1a", 0.012, 0.1737, 0.4696], ["O", "1a", 0.0504, 0.4799, 0.1498], ["O", "1a", 0.0674, 0.1035, 0.7526], ["O", "1a", 0.078, 0.7028, 0.3551], ["O", "1a", 0.1013, 0.2699, 0.9566], ["O", "1a", 0.1277, 0.8872, 0.5681], ["O", "1a", 0.2629, 0.9638, 0.9147], ["O", "1a", 0.2751, 0.5843, 0.5241], ["O", "1a", 0.2915, 0.1724, 0.1242], ["O", "1a", 0.3176, 0.7456, 0.7308], ["O", "1a", 0.355, 0.3794, 0.3419], ["O", "1a", 0.371, 0.6821, 0.0173], ["O", "1a", 0.3942, 0.308, 0.6234], ["O", "1a", 0.4351, 0.8842, 0.2261], ["O", "1a", 0.4497, 0.4758, 0.8315], ["O", "1a", 0.4509, 0.093, 0.4377], ["O", "1a", 0.596, 0.1724, 0.7863], ["O", "1a", 0.6177, 0.7848, 0.3957], ["O", "1a", 0.6445, 0.35, 0.9974], ["O", "1a", 0.6639, 0.5845, 0.2007], ["O", "1a", 0.6695, 0.9621, 0.5964], ["O", "1a", 0.7087, 0.8839, 0.8898], ["O", "1a", 0.7396, 0.5051, 0.4898], ["O", "1a", 0.7675, 0.2995, 0.2804], ["O", "1a", 0.77, 0.0803, 0.1007], ["O", "1a", 0.7911, 0.6814, 0.6998], ["O", "1a", 0.9286, 0.3742, 0.6543], ["O", "1a", 0.9406, 0.7604, 0.0723], ["O", "1a", 0.9495, 0.9718, 0.255], ["O", "1a", 0.9831, 0.5527, 0.8659]], "relaxed_in": "r²SCAN+U (U = 1.4 eV on Ti)", "starting_structure": "a measured one from the Crystallography Open Database"}, "ground_state": {"method": "r²SCAN+U", "program": "dft", "energy_above_hull_meV_per_atom": 6, "magnetic_order": "ferrimagnetic", "kind_of_order_is_decided_in_this_method": false}, "notes_on_the_results": {"notes": ["The anisotropy is not settled, since r²SCAN loses the gap that the crystal has in its ground state; and since the spins' response to spin–orbit coupling could not be solved in second variation. The finest k-mesh has 96 points, with a smearing of 0.1 eV.", "The remaining notes are on the crystal's structure and ground state.", "The crystal's relaxation began in space group P-1 with 46 atoms in the primitive cell, and didn't keep that symmetry.", "The magnetic order is undecided, since the runs disagree on how the lowest states rank.", "Against the structure on which the magnetic orders were first compared, the lowest one's relaxation shifts atoms by up to 0.06 Å."]}, "run_times": {"this_calculation": ["r²SCAN single point with force-theorem magnetic anisotropy, stopped by an error (46 atoms, 40 k-points, spin-polarised): 4.9 min on 16 vCPUs (AMD EPYC).", "r²SCAN single point, 4 runs (46 atoms, spin-polarised): from 2.0 min (40 k-points) to 8.4 min (96 k-points) on 16 vCPUs, summing to 17 min.", "pymatgen, Ewald sums of magnetic dipoles: 1 s on 4 vCPUs (Intel Xeon).", "Together these used 5.8 vCPU-hours."]}}